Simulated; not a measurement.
{"formula": "BaTiO3", "space_group": "P4mm", "property": "a dopant's or impurity's charge states, levels and formation energy", "of": {"defect": "Ga on Ba's site"}, "series": ["Guests on Ba's site in BaTiO3 (P4mm)", "Ga on Ba's site in different crystals"], "results": {"r²SCAN": {"method": {"name": "r²SCAN supercell at one k-point, searched from several starting structures in PBEsol, corrected for its size, and set against HSE06's band edges, with the energies of the states that are stable or nearly so from a larger supercell of 130 atoms", "program": "VASP 6.6.1 for the supercells and the alignment of the band edges, and our DFT code for the host's permittivities, gap in HSE06 and competing phases, with our own scripts for the search, the relaxations and the size correction", "known_error": "As it's run here, 16 levels of single donors were 0.12 eV from measured ones on average, or 39% of their mean depth. It gave no value for 4 more, which may be the harder ones. The tests of the method as it's run here weren't blind: the calculation, and our rules for which values count, were refined after results on those cases had been seen, though nothing was fitted to them. With earlier builds and no larger supercell, a blind test missed our pass mark on 20 donors, whose depths were 0.15 eV from measured ones on average (75% of the mean depth). Formation energies were checked only for 8 interstitial 3d metals in Si, and were 0.43 eV (16%) from measured ones on average, and mostly too low.", "formation_energies": "They are VASP's, all lowered by 0.05 eV, which is our DFT code's difference from it on single points at a charge of +1, each with its own elements. That is because VASP's PAW files here are lighter. At a charge of −1 the shifted energy still lies about 0.21 eV below our DFT code's."}, "values": {"host_band_gap_in_HSE06_eV": 3.31, "stable_charges": null, "transition_levels": [{"charges": "+1/0", "above_valence_band_eV": null, "below_conduction_band_eV": null}, {"charges": "0/-1", "above_valence_band_eV": null, "below_conduction_band_eV": null}], "formation_energy_with_fermi_level_at_valence_band_top_eV": {"+1": -0.8, "0": null, "-1": 4.7}, "formation_energy_with_fermi_level_in_mid_gap_eV": 0.86, "growth_for_these_energies": {"favours_the_defect": "most", "chemical_potentials_from_elements_at_0_K_eV": {"Ga": 0.0, "Ba": -3.34}, "in_equilibrium_with": ["solid GaO from our own calculations", "solid Ba₄Ti₁₃O₃₀ from the Materials Project"]}, "unpaired_electrons": {"+1": 0, "0": 1, "-1": 0}}, "bader_charges": {"method": "Bader's partition of r²SCAN's density in our DFT code, on VASP's structures and spins, in units of e. They are usually much smaller than formal charges.", "by_the_cell's_charge": {"+1": {"guest": 1.89, "atom_that_it_replaces": 1.57, "nearest_neighbours": [{"element": "O", "count": 4, "mean_charge": -1.32, "in_the_perfect_crystal": -1.3}]}, "−1": {"guest": 0.78, "atom_that_it_replaces": 1.57, "nearest_neighbours": [{"element": "O", "count": 7, "mean_charge": -1.28, "in_the_perfect_crystal": -1.29}]}}}, "second_code": {"method": "Our DFT code repeated the stable states in r²SCAN as single points on VASP's structures and spins, with its own PAW files and its own energies of the elements. It then searched each for a lower electronic state, with the spin free and the atoms held. The structures, the band edges, any change in a larger supercell and any hydrogen-like estimate are taken from the first calculation, so those aren't checked. For a localised carrier only the closed shell at its structure was repeated, since its energy is taken from that.", "formation_energy_from_the_elements_in_mid_gap": {"VASP_eV": 4.25, "dft_eV": 4.2, "difference_as_percent": -1.2}, "search_by_charge": {"+1": "It found no state more than 0.05 eV lower.", "−1": "It found no state more than 0.05 eV lower."}}}, "HSE06": {"method": {"name": "HSE06 supercell at one k-point, with the atoms relaxed from where r²SCAN left them after a search in PBEsol, and corrected for its size, with r²SCAN's changes of energy in a larger supercell of 130 atoms", "program": "Our DFT code, after the semilocal runs in VASP 6.6.1, with our own scripts for the search, the relaxations and the size correction", "known_error": "As it's run here, 19 levels of single donors were 0.10 eV from measured ones on average, or 32% of their mean depth. It gave no value for 1 more, which may be the harder ones. The tests of the method as it's run here weren't blind: the calculation, and our rules for which values count, were refined after results on those cases had been seen, though nothing was fitted to them. With an earlier build of VASP, no larger supercell and the atoms held, a blind test missed our pass mark on 20 donors, whose depths were 0.13 eV from measured ones on average (59% of the mean depth)."}, "values": {"host_band_gap_eV": 3.35, "stable_charges": [1, -1], "transition_levels": [{"charges": "+1/-1", "above_valence_band_eV": 2.92, "below_conduction_band_eV": 0.43}]}}, "DD-RSH-CAM": {"method": {"name": "DD-RSH-CAM supercell at one k-point, with the atoms relaxed from where r²SCAN left them after a search in PBEsol, and corrected for its size, with r²SCAN's changes of energy in a larger supercell of 130 atoms", "program": "Our DFT code, after the semilocal runs in VASP 6.6.1, with our own scripts for the search, the relaxations and the size correction", "known_error": "As it's run here, 20 levels of single donors were 0.15 eV from measured ones on average, or 50% of their mean depth, and mostly too deep. The tests of the method as it's run here weren't blind: the calculation, and our rules for which values count, were refined after results on those cases had been seen, though nothing was fitted to them. With an earlier build of VASP, no larger supercell and the atoms held, a blind test missed our pass mark on 17 donors, whose depths were 0.19 eV from measured ones on average (79% of the mean depth)."}, "values": {"host_band_gap_eV": 4.31, "stable_charges": [1, -1], "transition_levels": [{"charges": "+1/-1", "above_valence_band_eV": 3.57, "below_conduction_band_eV": 0.74}]}}}, "agreement": "The functionals HSE06 and DD-RSH-CAM agree that this defect can turn positive (a donor level) or negative (an acceptor level), and that it is stable at a charge of +1 and −1. A level counts here however deep it is, and needn't dope the crystal. The defect has no settled list of charges in r²SCAN. The one level that can be compared is (+1/−1): HSE06 and DD-RSH-CAM put it 87% and 83% of the way up their gaps, and differ by 4% of the gap. Levels that aren't settled in r²SCAN are left out of this comparison, and may differ more. These results aren't independent: the hybrids start from r²SCAN's structures and spins, or from each other's, and try no other charge, and r²SCAN takes HSE06's band edges.", "formation_energy_from_the_elements_in_mid_gap": {"about": "The guest comes from its element at 0 K, and any atom that it replaces returns to its own, so no compound limits their chemical potentials. The Fermi level is in the middle of HSE06's gap, and each method has its own lowest charge there. The elements have r²SCAN's structures and magnetic orders in each method, but for weak moments and moves worth under 0.05 eV, and any change that r²SCAN found in a larger supercell is added in each. Unless it's noted otherwise, the r²SCAN and rev-vdW-DF2 values are VASP's, shifted by our DFT code's difference from it on single points in r²SCAN. The HSE06 value comes from the same code and supercells as its levels, with no dispersion forces. The rev-vdW-DF2 value comes from single points in VASP on r²SCAN's structures and spins, at each charge within 0.5 eV of the lowest in r²SCAN. HSE06's and rev-vdW-DF2's formation energies haven't been checked against measurements.", "r²SCAN": {"program": "VASP, shifted towards our DFT code", "charge": 1, "energy_eV": 4.2}, "HSE06": {"program": "our DFT code", "charge": 1, "energy_eV": 3.75, "by_charge_with_fermi_level_at_valence_band_top_eV": {"+1": 2.08, "−1": 7.91}}, "rev-vdW-DF2": {"program": "VASP, shifted towards our DFT code", "charge": 1, "energy_eV": 4.42}, "agreement": {"on_the_sign": "they agree", "spread_eV": 0.67, "spread_as_percent_of_the_mean_size": 16}}, "explaining_quantities": {"about": "These are for the first supercell, and the charges that came out stable, except those whose energy is only an estimate. Each functional relaxes from the last one's structure, and stops once it's predicted to gain under 8 meV more (16 in r²SCAN, after its first step), so distances may be a few hundredths of an Å off its own minimum, or still the last one's. One k-point can split bonds that should be equal, by as much as 6% for a soft centre in a narrow gap, and so a splitting of that size doesn't show a real distortion. A guest's move off its site may be false too. Orbitals are Kohn–Sham ones at the supercell's one k-point, which misses the band edges, and count from that functional's own valence-band top with no correction for the cell's charge, so they aren't transition levels. The nearest atoms needn't all be bonded.", "host_band_edges_on_r²SCAN's_structure_with_the_mean_potentials_aligned": {"r²SCAN": {"valence_band_top_eV": 0.0, "conduction_band_bottom_eV": 2.18}, "HSE06": {"valence_band_top_eV": -0.72, "conduction_band_bottom_eV": 2.58}}, "r²SCAN": {"moments_and_shares": "within VASP's atomic spheres", "nearest_atoms_of_the_replaced_atom_Å": {"O": [2.8, 2.8, 2.81, 2.81, 2.81, 2.81, 2.81, 2.81, 2.91, 2.91, 2.92, 2.92]}, "by_charge": {"+1": {"is_settled": false, "nearest_atoms_Å": {"O": [1.9, 1.9, 1.91, 1.91, 3.17, 3.19, 3.19], "Ba": [3.0], "Ti": [3.02, 3.02, 3.03, 3.03]}, "guest_off_its_site_Å": 1.3, "largest_move_of_a_host_atom_Å": 0.22, "the_cell's_moment_μB": 0, "highest_filled_orbital": {"eV": -0.39, "percent_on_the_guest": 0}, "lowest_empty_orbital": {"eV": 2.52, "percent_on_the_guest": 0}}, "0": {"is_settled": false, "nearest_atoms_Å": {"O": [2.04, 2.05, 2.09, 2.09, 3.04, 3.07, 3.08, 3.11], "Ti": [3.07, 3.08, 3.09, 3.11]}, "guest_off_its_site_Å": 0.99, "largest_move_of_a_host_atom_Å": 0.17, "percent_of_the_trapped_carrier_on_the_guest": 50}, "-1": {"is_settled": false, "no_atom_moved_in_this_functional": true, "nearest_atoms_Å": {"O": [2.44, 2.52, 2.6, 2.66, 2.79, 2.84, 2.93, 2.98, 3.17, 3.21, 3.26], "Ti": [3.28]}, "guest_off_its_site_Å": 0.38, "largest_move_of_a_host_atom_Å": 0.11, "the_cell's_moment_μB": 0, "highest_filled_orbital": {"eV": 0.77, "percent_on_the_guest": 49}, "lowest_empty_orbital": {"eV": 2.62, "percent_on_the_guest": 0}}}}, "HSE06": {"moments_and_shares": "Hirshfeld's and Voronoi's, in our DFT code", "nearest_atoms_of_the_replaced_atom_Å": {"O": [2.78, 2.79, 2.79, 2.79, 2.81, 2.81, 2.82, 2.82, 2.93, 2.93, 2.93, 2.94]}, "by_charge": {"+1": {"nearest_atoms_Å": {"O": [1.89, 1.89, 1.9, 1.9, 3.22, 3.24, 3.25], "Ba": [3.01], "Ti": [3.02, 3.02, 3.03, 3.04]}, "guest_off_its_site_Å": 1.33, "largest_move_of_a_host_atom_Å": 0.23, "the_cell's_moment_μB": 0, "highest_filled_orbital": {"eV": -0.43, "percent_on_the_guest": 0}, "lowest_empty_orbital": {"eV": 3.77, "percent_on_the_guest": 0}}, "-1": {"nearest_atoms_Å": {"O": [2.43, 2.52, 2.59, 2.66, 2.81, 2.85, 2.96, 3.0, 3.19, 3.25, 3.28], "Ti": [3.29]}, "guest_off_its_site_Å": 0.39, "largest_move_of_a_host_atom_Å": 0.12, "the_cell's_moment_μB": 0, "highest_filled_orbital": {"eV": 1.07, "percent_on_the_guest": 50}, "lowest_empty_orbital": {"eV": 3.86, "percent_on_the_guest": 0}}}}, "DD-RSH-CAM": {"moments_and_shares": "Hirshfeld's and Voronoi's, in our DFT code", "nearest_atoms_of_the_replaced_atom_Å": {"O": [2.78, 2.79, 2.79, 2.79, 2.81, 2.82, 2.82, 2.82, 2.93, 2.93, 2.93, 2.94]}, "by_charge": {"+1": {"nearest_atoms_Å": {"O": [1.88, 1.88, 1.89, 1.89, 3.23, 3.26, 3.27], "Ba": [2.99], "Ti": [3.01, 3.02, 3.03, 3.03]}, "guest_off_its_site_Å": 1.35, "largest_move_of_a_host_atom_Å": 0.23, "the_cell's_moment_μB": 0, "highest_filled_orbital": {"eV": -0.42, "percent_on_the_guest": 0}, "lowest_empty_orbital": {"eV": 4.76, "percent_on_the_guest": 0}}, "-1": {"nearest_atoms_Å": {"O": [2.36, 2.51, 2.57, 2.67, 2.81, 2.83, 3.01, 3.03, 3.2, 3.29], "Ti": [3.26, 3.27]}, "guest_off_its_site_Å": 0.44, "largest_move_of_a_host_atom_Å": 0.14, "the_cell's_moment_μB": 0, "highest_filled_orbital": {"eV": 1.5, "percent_on_the_guest": 54}, "lowest_empty_orbital": {"eV": 4.9, "percent_on_the_guest": 0}}}}}, "structure": {"host": {"relaxed_in": "r²SCAN", "relaxed_by": "our DFT code", "cell": {"a": 3.972, "c": 4.113}, "sites": [["Ba", "1a", 0, 0, 0], ["Ti", "1b", 0.5, 0.5, 0.4818], ["O", "1b", 0.5, 0.5, 0.0394], ["O", "2c", 0.5, 0, 0.5223]], "starting_structure": "a measured one from the Crystallography Open Database"}, "defect_in_r²SCAN": {"supercell_vectors_Å": [[-3.972, -7.944, -4.113], [3.972, -7.944, 4.113], [-7.944, 3.972, 4.113]], "the_16_nearest_atoms_from_the_guest_by_charge_Å": {"+1, not settled": [["O", -1.82, 0.01, -0.53], ["O", 0.01, -1.83, -0.54], ["O", 1.83, 0.0, -0.52], ["O", 0.01, 1.83, -0.53], ["Ba", 0.01, 0.02, -3.0], ["Ti", -2.04, -2.06, -0.82], ["Ti", 2.06, 2.06, -0.8], ["Ti", -2.06, 2.07, -0.81], ["Ti", 2.08, -2.05, -0.81], ["O", -2.0, -2.0, 1.42], ["O", 2.01, -2.02, 1.44], ["O", -2.01, 2.02, 1.44], ["O", 2.03, 2.02, 1.44], ["O", 1.98, 1.97, -2.62], ["O", -1.95, -1.96, -2.66], ["O", 1.98, -1.96, -2.64]], "0, not settled": [["O", -1.83, 0.02, -0.9], ["O", 0.02, -1.84, -0.91], ["O", 0.03, 1.89, -0.9], ["O", 1.89, 0.03, -0.9], ["O", -2.01, -2.0, 1.11], ["O", 2.04, -2.01, 1.12], ["Ti", 2.02, 2.03, -1.12], ["Ti", -2.02, -2.02, -1.14], ["O", -2.01, 2.05, 1.13], ["Ti", 2.06, -2.01, -1.14], ["Ti", -2.03, 2.06, -1.14], ["O", 2.05, 2.05, 1.12], ["Ba", 0.02, 0.03, -3.23], ["O", -2.0, 0.03, 3.14], ["O", 0.02, -2.0, 3.14], ["O", 2.04, 0.02, 3.14]], "-1, not settled": [["O", -1.85, -0.05, -1.59], ["O", 0.11, 1.93, -1.61], ["O", 0.13, -2.02, -1.62], ["O", 2.1, -0.03, -1.62], ["O", -1.91, 1.97, 0.49], ["O", -1.91, -2.04, 0.49], ["O", 2.11, 1.97, 0.49], ["O", 2.11, -2.04, 0.49], ["O", -1.91, -0.04, 2.53], ["O", 0.12, 1.98, 2.53], ["O", 0.11, -2.06, 2.53], ["Ti", -1.93, 1.98, -1.75], ["Ti", -1.93, -2.01, -1.75], ["Ti", 2.03, 1.93, -1.74], ["O", 2.12, -0.05, 2.54], ["Ti", 2.03, -2.02, -1.75]]}}}, "notes": {"on all the methods": ["By its imaginary polar vibration the perfect crystal would distort at 0 K, and these numbers are for the undistorted form.", "Charges from +1 to −1 were calculated, in a supercell of 60 atoms whose images lie 9.8 Å apart. There, at one mean-value k-point, away from Γ, VASP relaxed 47 defect structures with PBEsol, and then, with r²SCAN, the best at each charge that the defect held. A relaxation stops, often at its first step in the second functional, once it is predicted to gain under 4 meV more in the first or 8 meV in the second (16 after its first step), and that gain is counted. One that runs out of steps may have up to 50 meV left. The size correction (after Kumagai and Oba) uses a static permittivity taken as 21 to over 200 by axis. In our DFT code's perturbation theory with r²SCAN a polar vibration is imaginary, at 130i cm⁻¹, so the crystal has no static permittivity of its own, and that vibration is taken as real and very soft. Of the structures in PBEsol, 28 began from random distortions, at charges of +1, 0 and −1. Where PBEsol left other forms near the best there, the lowest few were relaxed in r²SCAN too. Last, two in PBEsol began from the best structure of a nearby charge. That stage found no clearly lower state that is counted.", "Only the nearest neighbours are listed, so longer bonds may be left out.", "Every value leaves out spin–orbit coupling, which in r²SCAN hardly changes the host's gap.", "The host was relaxed with its symmetry kept. On a coarser k-mesh that both codes took, VASP's gap with the supercell's PAW files differs from our DFT code's in HSE06 by −0.095 eV (−2.9%), and in DD-RSH-CAM by −0.104 eV (−2.4%). The conduction-band bottom is set by our DFT code's gap, so depths below it from VASP's cells would change by as much against VASP's own.", "DD-RSH-CAM's share of exact exchange comes from the electronic permittivity in r²SCAN, and wasn't made self-consistent. Fitted to the screening in the random-phase approximation on r²SCAN's bands, its inverse range is 1.45 Å⁻¹.", "The search can still miss a lower structure. In 91 settled defects of a random sample, twelve further random starting structures at each charge that they held lowered the least energy at some Fermi level by over 0.1 eV in 11, in r²SCAN's first supercell. The median of those falls was 0.4 eV (17% of the gap), and the largest 1.9 eV. Counting unstable charges too, 27 of 424 states fell by over 0.1 eV. This record's values include no such further random structures.", "To scale any error here, 0.1 eV is 3% of this crystal's gap in HSE06. The tests and other runs of ours that the methods' notes cite mostly used earlier builds of the programs."], "on r²SCAN": ["Aligned by the mean electrostatic potential, HSE06's valence-band top lies 0.73 eV below r²SCAN's, and its conduction-band bottom 0.40 eV above r²SCAN's, whose gap is 2.18 eV with the supercell's settings. Unless it is said below, a deep level stays put while those edges move, so its depth changes by that edge's shift.", "With r²SCAN, VASP also relaxed the states that are stable or nearly so in a larger supercell, of 130 atoms whose images lie 12.6 Å apart, and corrected them likewise. That changed their energies by −0.07 eV at +1, −0.04 eV at 0, −0.06 eV at 0 with the electron trapped and 0.00 eV at −1. The results include those changes, while the structures and the relaxation that follows a capture are the first cell's. Any other charge takes the change of the nearest one that was repeated without a trapped carrier. Counting from the valence-band top, the first cell alone gave (+1/−1) at 2.71 eV. Not all of that is settled.", "At a charge of +1, it has 4 O at 1.90 Å, where Ba had 12 O at 2.79 to 2.93 Å (of which 8 O are now 3.17 to 3.99 Å away), and lies 1.3 Å off the site. At a charge of −1, it has 8 O at 2.44 to 2.98 Å, where Ba had 12 O at 2.79 to 2.93 Å (of which 4 O are now 3.17 to 3.31 Å away), and lies 0.4 Å off the site. At a charge of 0 the defect has the localised electron. 50% of its orbital is on one Ga, with 26% in all on four O nearby. The Ga's 4 bonds to O, of 1.90 Å, lengthen by between 0.14 and 0.19 Å. The Ga moves 0.38 Å relative to those neighbours.", "The following capture's numbers are only for information, and aren't settled, since the energy of one of its two charges isn't. At a charge of 0 the defect can capture a hole from the valence-band top, which frees 2.74 eV. The atoms then move, by 3.0 amu^½ Å in mass-weighted distance, and give 1.17 eV to phonons, so the emission peaks at 1.58 eV. Of that relaxation, 0.36 eV is the correction for the cell's size, mostly for the ions' polarisation beyond it. The motion and its forces are only those within the cell. By the forces that set off that motion, the phonons' mean energy is 46 meV, and so the Huang–Rhys factor is 25. That makes the band 0.55 eV wide at half its height in the cold, and 0.65 eV at 300 K. The two states' parabolas cross 0.53 eV up, which is the classical barrier to capture without light. Any error in HSE06's gap passes into these energies.", "At a charge of 0 the electron is loosely trapped. In our tests such ones came out up to 1.1 eV deeper than in HSE06, so that charge's energy and levels aren't settled.", "These numbers aren't settled, and are only for information. The charges that came out stable are +1, 0 and −1. With the Fermi level at the valence-band top, the formation energy came out at 1.95 eV at a charge of 0. A localised carrier's energy is from an orbital of the distorted cell without it, and moves with its band edge from r²SCAN to HSE06. Counted from the valence-band top, the runs put the level (+1/0) at 2.75 eV and the level (0/−1) at 2.75 eV.", "O₂ is taken as no richer than at 1000 K and 1 bar, and all else is at 0 K. With the Fermi level less than 0.80 eV above the valence-band top its energy is below zero, so it would form until it had pushed the Fermi level back.", "In such a compound of Ti, HSE06's gap may be too wide as well as too narrow, and the levels' depths err with it. The edges' error also passes into the formation energies of charged states, and of those with a shallow or localised carrier.", "The chemical potentials rest on energies at 0 K in r²SCAN, by our DFT code, of the elements, the host and any competing phases, each relaxed within its symmetry and searched for lower magnetic states in small cells. Those phases were picked from lists of known and predicted crystals by earlier calculations and learned potentials' estimates, so one may have been missed. Unmeasured cells that seem to be only the host with a little of the guest weren't counted.", "The formation energy depends only on the difference between the two chemical potentials, and other pairs may give the same.", "The potentials depend on a compound of which our lists have no measured structure. If it isn't really so stable, the defect would usually cost less."], "on HSE06": ["Our DFT code then relaxed the perfect cell and four of the defect's structures in HSE06, on the same lattice. The perfect cell's atoms moved by up to 0.03 Å, which gained 0.16 eV, and the defect's structures were given the same moves beforehand. The valence-band top and the gap of 3.35 eV are HSE06's by our DFT code for the crystal's own cell, whose atoms were relaxed likewise, but on a k-mesh and with its symmetry kept. That widened the gap by 0.04 eV.", "At each structure's end our DFT code searched for a lower electronic state, with the net spin free. The atoms were held in that search, so it can miss a state that is lower only once they have moved. For the states that count it found none more than 0.03 eV lower.", "With r²SCAN, VASP also relaxed the states that are stable or nearly so in a larger supercell, of 130 atoms whose images lie 12.6 Å apart, and corrected them likewise. That changed their energies by −0.07 eV at +1, −0.06 eV at 0 and 0.00 eV at −1. HSE06 wasn't run in that cell, and its energies at those charges are given the same changes. Any other charge takes the change of the nearest one that was repeated without a trapped carrier. Where its own electron is spread and not trapped, that state takes the change of the one without it.", "As the Fermi level rises through the gap, the defect's charge goes from +1 to −1. (+1/−1) lies 2.92 eV above the valence-band top and 0.43 eV below the conduction-band bottom. It takes more than one electron at once (negative U), and there the charge 0 lies 0.15 eV higher.", "Counting from the valence-band top, the study from r²SCAN's energies, in HSE06's gap of 3.31 eV on r²SCAN's structure, has (+1/0) at 2.74 eV; (0/−1) at 2.75 eV. That study's energy at a charge of 0 isn't plain r²SCAN's, whose self-interaction tends to spread a carrier. The trapped electron's energy is taken from its orbital, as calculated in the same structure without that carrier. Not all of that study's levels are settled.", "At a charge of +1, it has 4 O at 1.89 Å, where Ba had 12 O at 2.78 to 2.94 Å (of which 8 O are now 3.22 to 4.04 Å away), and lies 1.3 Å off the site. At a charge of −1, it has 8 O at 2.43 to 3.00 Å, where Ba had 12 O at 2.78 to 2.94 Å (of which 4 O are now 3.19 to 3.34 Å away), and lies 0.4 Å off the site.", "The defect's own relaxation in HSE06 gained 0.05 eV at +1, 0.02 eV at 0 and 0.02 eV at −1. With self-interaction taken out, the study in r²SCAN traps an electron 0.56 eV from the conduction-band bottom, at a charge of 0. Methods can differ by half an eV or more on such a carrier, even on one structure.", "The following capture's numbers are only for information, and aren't settled, since one of its two states isn't counted as stable. At a charge of −1 the defect can capture a hole from the valence-band top, which frees 2.77 eV. The atoms then move, by 5.5 amu^½ Å in mass-weighted distance, and give 1.97 eV to phonons, so the emission peaks at 0.80 eV. Of that relaxation, 0.38 eV is the correction for the cell's size, mostly for the ions' polarisation beyond it. The motion and its forces are only those within the cell. By the forces that set off that motion, the phonons' mean energy is 31 meV, and so the Huang–Rhys factor is 64. That makes the band 0.58 eV wide at half its height in the cold, and 0.79 eV at 300 K. The two states' parabolas cross 0.08 eV up, which is the classical barrier to capture without light. Any error in HSE06's gap passes into these energies. This capture is at the level (0/−1), 2.77 eV above the valence-band top and 0.58 eV below the conduction-band bottom. That isn't among the levels above, since the state at a charge of 0 misses being stable by 0.15 eV where it comes nearest. In that state, with one unpaired electron and 54% of the atoms' spin on one Ga, it has 4 O at 2.04 to 2.10 Å, where Ba had 12 O at 2.78 to 2.94 Å (of which 8 O are now 3.06 to 3.77 Å away), and lies 1.0 Å off the site.", "In such a compound of Ti, HSE06's gap may be too wide as well as too narrow, and the levels' depths err with it."], "on DD-RSH-CAM": ["Our DFT code then relaxed the perfect cell and four of the defect's structures in DD-RSH-CAM, on the same lattice. The perfect cell's atoms moved by up to 0.04 Å, which gained 0.24 eV, and the defect's structures were given the same moves beforehand. The valence-band top and the gap of 4.31 eV are DD-RSH-CAM's by our DFT code for the crystal's own cell, whose atoms were relaxed likewise, but on a k-mesh and with its symmetry kept. That widened the gap by 0.05 eV. DD-RSH-CAM's share of exact exchange falls from 100% at short range to 18% at long range, which is the inverse of the crystal's electronic permittivity, and is half way between at 0.3 Å. Where a band edge is made of d levels whose shell isn't full, DD-RSH-CAM's gap can be far too wide: by 1 to 3 eV in the monoxides from MnO to NiO (Liu et al., 2020, J. Phys.: Condens. Matter 32, 015502). In our tests it is 0.7 eV too wide in TiO₂, whose shell is empty, and in LiCoO₂, whose cobalt has no moment, it is 6.5 eV where HSE06 gives 4.2.", "At each structure's end our DFT code searched for a lower electronic state, with the net spin free. The atoms were held in that search, so it can miss a state that is lower only once they have moved. For the states that count it found none more than 0.03 eV lower.", "With r²SCAN, VASP also relaxed the states that are stable or nearly so in a larger supercell, of 130 atoms whose images lie 12.6 Å apart, and corrected them likewise. That changed their energies by −0.07 eV at +1, −0.06 eV at 0 and 0.00 eV at −1. DD-RSH-CAM wasn't run in that cell, and its energies at those charges are given the same changes. Any other charge takes the change of the nearest one that was repeated without a trapped carrier. Where its own electron is spread and not trapped, that state takes the change of the one without it.", "As the Fermi level rises through the gap, the defect's charge goes from +1 to −1. (+1/−1) lies 3.57 eV above the valence-band top and 0.74 eV below the conduction-band bottom. It takes more than one electron at once (negative U), and there the charge 0 lies 0.12 eV higher.", "Counting from the valence-band top, the study from r²SCAN's energies, in HSE06's gap of 3.3 eV, has (+1/0) at 2.74 eV; (0/−1) at 2.75 eV. That puts (+1/0) 0.56 eV and (0/−1) 0.56 eV below HSE06's conduction-band bottom. That study's energy at a charge of 0 isn't plain r²SCAN's, whose self-interaction tends to spread a carrier. The trapped electron's energy is taken from its orbital, as calculated in the same structure without that carrier. Not all of that study's levels are settled.", "At a charge of +1, it has 4 O at 1.88 Å, where Ba had 12 O at 2.77 to 2.95 Å (of which 8 O are now 3.23 to 4.05 Å away), and lies 1.4 Å off the site. At a charge of −1, it has 7 O at 2.36 to 3.01 Å, where Ba had 12 O at 2.77 to 2.95 Å (of which 5 O are now 3.03 to 3.38 Å away), and lies 0.4 Å off the site.", "The defect's own relaxation in DD-RSH-CAM gained 0.06 eV at +1, 0.03 eV at 0 and 0.05 eV at −1. With self-interaction taken out, the study in r²SCAN traps an electron 0.56 eV from the conduction-band bottom, at a charge of 0. Methods can differ by half an eV or more on such a carrier, even on one structure.", "The following capture's numbers are only for information, and aren't settled, since one of its two states isn't counted as stable. At a charge of −1 the defect can capture a hole from the valence-band top, which frees 3.45 eV. The atoms then move, by 5.5 amu^½ Å in mass-weighted distance, and give 2.05 eV to phonons, so the emission peaks at 1.40 eV. Of that relaxation, 0.40 eV is the correction for the cell's size, mostly for the ions' polarisation beyond it. The motion and its forces are only those within the cell. By the forces that set off that motion, the phonons' mean energy is 33 meV, and so the Huang–Rhys factor is 61. That makes the band 0.62 eV wide at half its height in the cold, and 0.82 eV at 300 K. The two states' parabolas cross 0.24 eV up, which is the classical barrier to capture without light. Any error in DD-RSH-CAM's gap passes into these energies. This capture is at the level (0/−1), 3.45 eV above the valence-band top and 0.87 eV below the conduction-band bottom. That isn't among the levels above, since the state at a charge of 0 misses being stable by 0.12 eV where it comes nearest. In that state, with one unpaired electron and 55% of the atoms' spin on one Ga, it has 4 O at 2.03 to 2.08 Å, where Ba had 12 O at 2.77 to 2.95 Å (of which 8 O are now 3.08 to 3.79 Å away), and lies 1.0 Å off the site."]}, "run_times": ["HSE06 single point, with a search for lower states, in our DFT code (60 atoms): 20 s on one H200.", "HSE06 relaxation, with a search for lower states, in our DFT code (60 atoms): 17 s on one H200.", "HSE06 band edges of the host in our DFT code (5 atoms): 8 s on 16 vCPUs (AMD EPYC).", "HSE06 relaxation of the host's own cell in our DFT code (5 atoms): 14 s on 8 vCPUs (AMD EPYC).", "HSE06 band edges of the host in our DFT code (5 atoms): 40 s on 8 vCPUs (Intel Xeon).", "HSE06 relaxation, with a search for lower states, in our DFT code, 4 runs (60 atoms): 338 to 717 s each on 8 vCPUs (AMD EPYC, Intel Xeon).", "DD-RSH-CAM single point, with a search for lower states, in our DFT code (60 atoms): 43 s on one H200.", "DD-RSH-CAM relaxation, with a search for lower states, in our DFT code (60 atoms): 17 s on one H200.", "DD-RSH-CAM band edges of the host in our DFT code (5 atoms): 9 s on 16 vCPUs (AMD EPYC).", "DD-RSH-CAM relaxation of the host's own cell in our DFT code (5 atoms): 21 s on 8 vCPUs (AMD EPYC).", "DD-RSH-CAM band edges of the host in our DFT code (5 atoms): 21 s on 8 vCPUs (AMD EPYC).", "DD-RSH-CAM relaxation, with a search for lower states, in our DFT code, 4 runs (60 atoms): 579 to 1,382 s each on 8 vCPUs (AMD EPYC, Intel Xeon).", "HSE06 single point, with a search for lower states, in our DFT code (60 atoms): 240 s on 8 vCPUs (AMD EPYC).", "DD-RSH-CAM single point, with a search for lower states, in our DFT code (60 atoms): 587 s on 8 vCPUs (AMD EPYC).", "HSE06 single point of a reference in our DFT code, 2 runs (1 to 4 atoms): 19 to 37 s each on 8 vCPUs (AMD EPYC).", "r²SCAN single point, with a search for lower states, in our DFT code, 4 runs (60 atoms): 31 to 83 s each on 8 vCPUs (AMD EPYC, Intel Xeon).", "r²SCAN single point of a reference in our DFT code, 2 runs (1 to 4 atoms): 2 to 4 s each on 8 vCPUs (AMD EPYC)."]}